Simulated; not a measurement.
{"formula": "AgInS2", "space_group": "I-42d", "property": "relaxed structure and ground state", "method": {"name": "BEEF-vdW", "program": "VASP 6.6.1", "in_general": "The crystal is relaxed with density functional theory in VASP, a plane-wave PAW code, using BEEF-vdW, a nonlocal van der Waals functional that was trained on molecules, solids and surfaces, with spin. DFT starts from a learned potential's guess (PET-MAD or PET-OMat) where that lies near the starting structure, and from the starting structure too where the guess goes far. A few collinear magnetic orders are tried wherever a moment survives, and the relaxation keeps the starting symmetry unless such an order lowers it. All this is at 0 K, for perfectly ordered crystals, without zero-point energy, spin–orbit coupling or a Hubbard U. VASP gives the energies, forces and stresses, and our own optimiser moves the atoms and the cell, with the stress corrected for the finite cutoff."}, "structure": {"cell": {"a": 6.009, "c": 11.501}, "sites": [["Ag", "4a", 0, 0, 0], ["In", "4b", 0, 0, 0.5], ["S", "8d", 0.2648, 0.25, 0.125]], "relaxed_in": "BEEF-vdW", "starting_structure": "a measured one from the Crystallography Open Database", "before_relaxation": {"space_group": "I-42d", "cell": {"a": 5.876, "c": 11.198}, "sites": [["Ag", "4a", 0, 0, 0], ["In", "4b", 0, 0, 0.5], ["S", "8d", 0.2639, 0.25, 0.125]]}}, "values": {"volume_Å3_per_atom": 25.95, "density_g_per_cm3": 4.59, "formation_energy_eV_per_atom": -0.446, "band_gap_eV": 0.48, "least_direct_gap_eV": 0.48, "magnetic_order": "none"}, "measured": ["Measured at an unlisted temperature: a = 5.876 Å and c = 11.198 Å (Vaipolin et al., Crystal Research and Technology, 1988; COD 1509402). The relaxed volume is 7.4% larger. In the measured cell, the relaxed fractional coordinates put every atom within 0.01 Å of its measured place."], "notes_on_the_results": {"notes": ["Relaxed AgInS₂: space group I-42d, 8 atoms in the primitive cell, 25.95 Å³ per atom, 4.59 g/cm³", "Neighbours: Ag has 4 S at 2.62 Å [AgS₄ tetrahedron]. In has 4 S at 2.51 Å [InS₄ tetrahedron]. S has 2 In at 2.51 Å and 2 Ag at 2.62 Å.", "Formation energy: −0.446 eV per atom, from fcc Ag (space group Fm-3m), tetragonal In (space group I4/mmm) and orthorhombic S₈ (space group Fddd).", "Magnetism: no moments survive from a start with parallel spins.", "Band gap (BEEF-vdW): 0.48 eV, direct, at Γ."]}, "run_times": {"this_calculation": ["VASP, BEEF-vdW single point, 3 runs (8 atoms): from 41 s (3×3×3 k-mesh, spin-polarised, light settings) to 1.8 min (5×5×5 k-mesh) on 16 vCPUs, summing to 4.0 min.", "The learned potential PET-OMat, finite-difference Hessian to precondition DFT's relaxation (8 atoms): 10 s on 4 vCPUs (AMD EPYC).", "VASP, BEEF-vdW relaxation (8 atoms, 75 k-points, 3 steps): 3.4 min on 16 vCPUs (AMD EPYC).", "VASP, BEEF-vdW single point with band energies (8 atoms, 5×5×5 k-mesh, bands at 73 k-points): 1.8 min on 16 vCPUs (AMD EPYC).", "Together these used 2.4 vCPU-hours."]}}